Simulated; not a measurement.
{"formula": "CdS2", "space_group": "Pa-3", "property": "point defect", "of": {"defect": "S vacancy"}, "method": {"name": "r²SCAN supercell at one k-point, searched from several starting structures in PBEsol, corrected for its size, and set against HSE06's band edges", "program": "VASP 6.6.1, with our DFT code for the band edges and the permittivity, and pydefect 0.10.1 for the correction", "known_error": "Seven anion vacancies' levels were 0.6 eV from measured ones on average; formation energies were 0.5 eV off for Schottky and Frenkel pairs, nearly all in halides, and a like calculation of neutral oxygen vacancies was 0.8 eV off."}, "notes": ["The remaining notes are on the crystal's structure and ground state.", "The gap in r²SCAN is typically 20 to 30% too narrow, by our tests."], "caution": "Some of these results are doubtful; see the notes after them.", "values": {"host_band_gap_eV": 2.2, "stable_charges": [0, -4], "transition_levels": [{"charges": "0/-4", "above_valence_band_eV": null, "below_conduction_band_eV": null}], "formation_energy_with_fermi_level_at_valence_band_top_eV": {"0": 0.84, "-1": 3.08, "-2": 4.37, "-3": null, "-4": null}, "formation_energy_with_fermi_level_in_mid_gap_eV": 0.84, "growth_for_these_energies": {"favours_the_defect": "most", "chemical_potentials_from_elements_at_0_K_eV": {"S": 0.0}, "in_equilibrium_with": ["the phases into which the crystal would decompose, in its place", "elemental S"]}}, "structure": {"cell": {"a": 6.346}, "sites": [["Cd", "4a", 0, 0, 0], ["S", "8c", 0.4054, 0.4054, 0.4054]], "relaxed_in": "r²SCAN", "starting_structure": "a calculated one from the Materials Project"}, "ground_state": {"method": "r²SCAN", "program": "our DFT code", "energy_above_hull_meV_per_atom": 51, "magnetic_order": "none"}, "notes_on_the_results": {"notes": ["Charges from +2 to −4 were calculated, in a supercell of 48 atoms whose images lie 11.0 Å apart. There, at one mean-value k-point, away from Γ, VASP relaxed 13 defect structures with PBEsol, and then, with r²SCAN, the best at each charge that the defect held. A relaxation stops, often at its first step in the second functional, once it is predicted to gain under 4 meV more in the first or 8 meV in the second, and that gain is counted. One that runs out of steps may have up to 50 meV left. The size correction (after Kumagai and Oba) uses a static permittivity of 13.0.", "Aligned by the mean electrostatic potential, HSE06's valence-band top lies 0.39 eV below r²SCAN's, and its conduction-band bottom 0.21 eV above r²SCAN's, whose gap is 1.59 eV with the supercell's settings. Unless it is said below, a deep level stays put while those edges move, so its depth changes by that edge's shift.", "At a charge of 0, its nearest S (at first 2.08 Å away) moves about 0.45 Å inwards. At a charge of −4, one S atom nearby moves 1.4 Å, to lie between two empty sites, and then has 4 Cd at 2.46 to 2.77 Å, while 2 other S atoms move 0.7 to 1.1 Å towards the site.", "At a charge of −2 it or the atoms near it can rearrange, but the best such structure that was found misses being stable by 0.32 eV where it comes nearest: one Cd atom nearby moves 1.6 Å towards the site, and then has 5 S at 2.83 to 3.14 Å and 2 Cd at 2.90 to 3.19 Å.", "These energies put the crystal 51 meV per atom above its competing phases of other formulas, so it is taken as level with them, which narrows the chemical potentials' range or fixes them.", "Where this defect's charge is −3 or −4, an atom has left its site, or a carrier lies some way off, so the defect has no clear centre. The size correction's point charge is then put at whichever of several places, among the defect's parts, makes the correction largest. One point charge describes so extended a defect only roughly, so those energies and their levels are less sure.", "With the Fermi level near enough to the conduction-band bottom its energy may be below zero, and if so it would form until it had pushed the Fermi level back. No growth is in equilibrium with so unstable a crystal. Its own atoms' chemical potentials are on average 0.05 eV higher than those that are used, and one element's may be many times that, which would shift the formation energies, but not the levels.", "The size correction reaches 3.0 eV, so the energy at a charge of −3 and −4 is less sure. By this method, the last electron at a charge of −4 is bound hardly more deeply, if at all, than one that traps itself in the perfect crystal, which gains 0.65 eV with its self-interaction avoided. So it may belong or pass to the host, and that charge may not be stable. Only the nearest neighbours are listed, so longer bonds may be left out.", "At one or more charges, the potentials at the distant atoms, on which the correction for the supercell's size is aligned, disagree among themselves. So that correction is unusually uncertain there, and the values that it's likeliest to spoil aren't given."]}, "run_times": {"this_property": ["Our DFT code, r²SCAN single point (12 atoms, 54 k-points): 6 s on 4 vCPUs (Intel Xeon).", "Our DFT code, HSE06 single point with band energies (12 atoms, 54 k-points, bands at 2 k-points): 40 s on 16 vCPUs (AMD EPYC).", "Our DFT code, r²SCAN single point with band energies (12 atoms, 5×5×5 k-mesh, bands at 4 k-points): 6 s on 4 vCPUs (AMD EPYC).", "Our DFT code, r²SCAN DFPT Γ-point phonons, permittivity and Born charges with their ground state (12 atoms, 54 k-points, further k-points of its own for the field's response): 17 s on 16 vCPUs (AMD EPYC).", "pydefect, finite-size charge corrections, 15 runs: 2 to 4 s each on 4 vCPUs (AMD EPYC), summing to 40 s.", "Its runs, timed or not, include those on the perfect crystal, and any on an element, but not those behind its hull of competing phases."]}}